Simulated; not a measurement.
{"formula": "CoNiZnAl", "space_group": "P4mm", "property": "plasma frequency and Fermi velocity", "method": {"name": "r²SCAN", "program": "The DFT code and BoltzTraP2 26.3.1", "known_error": "In our tests on 28 metals, its plasma frequencies missed the measured ones by 13% in the median and were mostly too high, most of all in the magnets Fe and FeSn, at 1.7 and 2.6 times the measured."}, "notes": ["BoltzTraP2 interpolated the bands from 205 irreducible k-points. The sums over the Fermi surface are at 300 K, without spin–orbit coupling. The plasma frequency is Drude's, unscreened. All electrons are taken to have one mean free path λ, which isn't calculated. Correlations that make electrons heavier are left out.", "These are the figures of the magnetic order that is given, and can change much with that order.", "The remaining notes are on the crystal's structure and ground state.", "r²SCAN puts the magnetic metals Cr, Fe and Co too low in energy beside many of their compounds, so one that has been made can seem unstable, most of all where that element is among its competing phases.", "r²SCAN can give a metal moments that are too large, or that the real one lacks, and can choose the wrong order."], "values": {"plasma_frequency_eV": 4.4, "rms_fermi_velocity_1e5_m_per_s": 5.36, "resistivity_times_mean_free_path_1e-16_ohm_m2": 14.3, "lowest_plasma_frequency_eV": 3.59, "highest_plasma_frequency_eV": 4.75, "resistivity_times_mean_free_path_along_best_axis_1e-16_ohm_m2": 11.8, "resistivity_times_mean_free_path_along_worst_axis_1e-16_ohm_m2": 24.7}, "structure": {"cell": {"a": 2.846, "c": 5.735}, "sites": [["Co", "1a", 0, 0, 0], ["Ni", "1a", 0, 0, 0.4915], ["Zn", "1b", 0.5, 0.5, 0.7471], ["Al", "1b", 0.5, 0.5, 0.2422]], "relaxed_in": "r²SCAN", "starting_structure": "a calculated one from the Alexandria database"}, "ground_state": {"method": "r²SCAN", "program": "dft", "energy_above_hull_meV_per_atom": 35, "magnetic_order": "antiferromagnetic"}, "notes_on_the_results": {"notes": ["The plasma frequency is 4.75 eV in the ab plane and 3.59 along c, with a root mean square of 4.40. On their own k-mesh, these sums have 0.30 states per eV and atom at the Fermi level.", "The resistivity times λ is 11.8 × 10⁻¹⁶ Ω m² in the ab plane and 24.7 along c, with a harmonic mean of 14.3."]}, "run_times": {"this_property": ["r²SCAN single point with band energies, 3 runs (8 atoms, 864 k-points, spin-polarised): from 14 s (bands at 90 k-points) to 29 s (bands at 320 k-points) on 16 vCPUs (AMD EPYC), summing to 60 s.", "BoltzTraP2, band interpolation and Boltzmann transport, 2 runs (8 atoms, 10 bands): 9 s (205 irreducible k-points) and 11 s (90 irreducible k-points) on 4 vCPUs (AMD EPYC).", "Together these used 17 vCPU-minutes."]}}